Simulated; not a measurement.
{"step": "Zr(CH3)2* → Zr(CH3)* + CH3*", "face": "ZrSi₂(021)", "about": "Part of a network of reactions for the thermal atomic layer deposition of ZrSi2 on itself. The slab was cut from the crystal at rev-vdW-DF2's lattice (a = 3.698, b = 14.789, c = 3.674 Å), and is 8.9 Å thick, with its lowest 56% of atoms held and Si outermost. In rev-vdW-DF2 it had the lowest surface energy, by only 2.8%, of 36 endings of 9 low-index faces that aren't polar, each in its smallest cell, at chemical potentials midway between those of the film's equilibria with its two neighbouring solids. In rev-vdW-DF2's tests of this slab with Cl, CO and an adatom, a finer k-mesh than the energies' moved an energy of adsorption by up to 0.02 eV (1.3%), a wider cell (where the site was the same) by 0.03 eV (2.3%), and more held layers by 0.10 eV (7.1%), where the percentages are of those energies' mean size. By rev-vdW-DF2's static energies this ending would take up more Si even at the film's Si-poor limit, so a lone fragment here binds to a face that would probably be partly covered.", "method": "Plane-wave PAW DFT in our DFT code. rev-vdW-DF2 made the structures and vibrations, from starts that learned potentials proposed, and r²SCAN+rVV10, optB88-vdW and RPBE are single points on those structures. optB88-vdW is close kin to rev-vdW-DF2, so their agreement shows little, and RPBE has no dispersion, so it binds large fragments too weakly. A star marks what is adsorbed. Each fragment is alone in its cell on a clean face, where a film that grows is crowded and rough. Energies are electronic, with no zero-point energy unless they say so. The slab is Zr18Si36, with its lowest 30 atoms held, in a cell of 0.92 nm² by 25 Å, with a dipole correction. Its k-mesh is 2×2 shifted for structures and 3×3 for energies, which are extrapolated from a Gaussian smearing of 0.2 eV. Each energy had a search for lower electronic states. rev-vdW-DF2's also tested for a magnet, and the other methods have spin only where it found one. Wavenumbers are with the slab held still, so by the reduced mass the stretch of a bond to one of its atoms is too low, by up to about half where that atom is much the lighter. Reactants and products are each at their lowest found, and apart, from runs that aren't among those timed here. Atoms count as bonded within 1.22 times the sum of their covalent radii plus 0.1 Å, and hollows of different stacking aren't told apart.", "search": "The learned potential PET-MAD began 18 scans and 40 guesses with the bonds half made, and refined the lowest, which it also tried at 24 other places. Another learned potential climbed from 32 copies of the lowest tops. DFT tried 2 of the lowest paths, and a lower one may exist. Moves between sites and conformers are taken to be faster than the step. One calculator jumped between all these structures, which is the likely cause of any warning on its trajectory's energy.", "known_errors": ["Against 15 barriers of small molecules on Ru, Rh, Ir and NiAl, derived from measurements (three are those of functionals that match molecular beams, one of them RPBE), the mean absolute error was 0.41 eV (46% of the mean size) in rev-vdW-DF2, 0.50 (55%) in r²SCAN+rVV10, 0.35 (39%) in optB88-vdW and 0.16 (18%) in RPBE. On average rev-vdW-DF2 put the 7 from the gas 0.56 eV (77%) too low, the 5 splittings on the surface 0.29 eV (31%) too low and the 3 recombinations 0.28 eV (22%) too high. In rev-vdW-DF2, 29 differences between them of over 0.2 eV (0.87 on average) were 58% off, and 86% had the right sign. So rev-vdW-DF2 missed our pass mark (0.2 eV and 25%, with differences under 50% off and 85% right in sign). RPBE met it. Trends between faces are barely tested. No measured case had a halogen, a precursor or a large ligand, or was on Mo or a silicide.", "In all 26 whole reactions that were checked against tabulated enthalpies (of metal halides, carbonyls and RuO₄), all four methods put the way from the gaseous precursor to the film too far uphill, by a mean 1.6 to 1.9 eV a molecule (47% to 57% of the mean size). Their spread doesn't show this error, and how it's shared among the steps is unknown.", "A random 162 steps were searched again on PET-MAD alone, about three times as hard and from another seed. In rev-vdW-DF2 its top was over 0.1 eV lower (about 14% of a typical barrier) in 24, and that much higher in 11. Only 10 of the lower ones were converged saddles that lead to the products, and those were at most 0.5 eV lower.", "As a test of the program alone, VASP made r²SCAN+rVV10 single points on the same structures for 1099 steps of smaller fragments without spin. Its barriers differed from our DFT code's by a mean 0.004 eV (0.6% of their mean size), and by at most 0.03."], "outcome": "The top is a saddle that was converged on DFT's forces, with a negative curvature along its mode. DFT relaxations from its two sides gave the structures before and after it. Those could stop at 0.05 eV/Å, so either may be a shelf and no true minimum.", "top_above_the_reactants_eV": {"rev-vdW-DF2": 0.28, "r²SCAN+rVV10": 0.29, "optB88-vdW": 0.24, "RPBE": 0.18, "range": "0.11 eV, 44% of their mean size (0.05 eV without RPBE)"}, "reaction_energy_eV": {"rev-vdW-DF2": -0.7, "r²SCAN+rVV10": -0.79, "optB88-vdW": -0.69, "RPBE": -0.77, "range": "0.10 eV, 14% of their mean size (0.10 eV without RPBE)", "signs": "agree"}, "rates": {"about": "By transition-state theory, at kT/h over the highest in free energy of the top and the two sides, with no tunnelling, diffusion or count of equivalent paths. Where two fragments meet, a constant is per site, and is to be multiplied by both coverages. The adsorbate's atoms vibrate harmonically on a rigid slab, with imaginary modes and those under 50 cm⁻¹ raised to that, which understates the entropy of what is loosely bound.", "°C": [200, 300, 400], "forward": {"rev-vdW-DF2_zero_point_change_to_the_top_eV": 0.02, "rev-vdW-DF2_prefactor_over_the_top_at_300_°C_per_s": "3.2e+12", "log10_rate_constant_per_s": {"rev-vdW-DF2": [9.3, 9.9, 10.3], "r²SCAN+rVV10": [9.2, 9.8, 10.2], "optB88-vdW": [9.7, 10.2, 10.5], "RPBE": [10.3, 10.7, 11.0], "range": [1.1, 0.9, 0.8], "range_without_RPBE": [0.5, 0.4, 0.3]}}, "backward": {"rev-vdW-DF2_zero_point_change_to_the_top_eV": 0.0, "rev-vdW-DF2_prefactor_over_the_top_at_300_°C_per_s": "2.8e+12", "log10_rate_constant_per_s": {"rev-vdW-DF2": [2.1, 3.9, 5.2], "r²SCAN+rVV10": [1.0, 3.0, 4.4], "optB88-vdW": [2.6, 4.3, 5.6], "RPBE": [2.3, 4.1, 5.4], "range": [1.6, 1.3, 1.2], "range_without_RPBE": [1.6, 1.3, 1.2]}}}, "in_rev-vdW-DF2": {"apart": {"Zr(CH3)2*": "Zr to 3 Si and 3 Zr; C to 1 Zr", "Zr(CH3)*": "Zr to 4 Si and 2 Zr", "CH3*": "C to 1 Si and 1 Zr; H to 1 Zr"}, "along_the_path": {"before": {"eV_against_the_top_on_the_structures_mesh": -0.14, "parting_Zr1–C2_Å": 2.63, "bonded": "Zr to 4 Si and 2 Zr; C to 1 Si"}, "top": {"eV_against_the_top_on_the_structures_mesh": 0.0, "parting_Zr1–C2_Å": 3.35, "bonded": "Zr to 4 Si and 3 Zr; C to 1 Si"}, "after": {"eV_against_the_top_on_the_structures_mesh": -0.12, "parting_Zr1–C2_Å": 3.85, "bonded": "Zr to 4 Si and 3 Zr; C to 1 Si and 1 Zr; H to 1 Zr"}}, "at_the_top": {"bonds_to_the_slab_Å": {"Zr1–Si(s)": [2.64, 2.69, 2.89, 3.12], "Zr1–Zr(s)": [3.1, 3.11, 3.84], "C2–Si(s)": [1.96]}, "own_bonds_Å": {"C2–H3": 1.1, "C2–H4": 1.1, "C2–H5": 1.1, "Zr1–C6": 2.23, "C6–H7": 1.11, "C6–H8": 1.1, "C6–H9": 1.1}, "bader_charge_e": 0.25, "bader_charges_e": {"Zr1": 1.4, "C2": -0.65, "H3": 0.03, "H4": 0.0, "H5": 0.01, "C6": -0.53, "H7": -0.01, "H8": -0.0, "H9": -0.0}, "work_function_eV": {"clean": 4.95, "with_it": 4.67}, "d_band_centre_of_the_bonded_atoms_when_clean_eV": 1.3, "largest_move_of_a_slab_atom_Å": 0.26, "wavenumbers_cm-1": "95i 58 85 112 123 138 141 167 180 320 361 460 467 701 718 1094 1206 1356 1361 1369 1394 2883 2894 2954 2957 2971 3007", "structure_Å": "Zr1 0.00 0.00 0.81; C2 -0.26 -3.26 1.54; H3 -1.33 -3.45 1.70; H4 0.09 -2.57 2.33; H5 0.30 -4.20 1.68; C6 -0.35 0.29 3.00; H7 0.47 -0.18 3.58; H8 -1.30 -0.14 3.35; H9 -0.35 1.37 3.25; Si(s) 0.43 -0.23 -2.04; Zr(s) 2.68 -1.84 -1.24; Zr(s) -2.26 -0.86 -1.15; Zr(s) -0.11 2.39 -1.16; Si(s) 2.18 0.85 -0.41; Si(s) 0.01 -2.48 -0.24; Si(s) -2.53 1.66 0.03"}}, "run_times": ["a search for a fragment's poses with the learned potential PET-MAD (63 atoms): 326 s on 16 vCPUs (AMD EPYC).", "a search for a step's saddles with the learned potential PET-MAD (63 atoms): 766 s on 16 vCPUs (AMD EPYC).", "rev-vdW-DF2 search for a saddle and its ends in our DFT code, with the learned potential PET-MAD choosing the steps, 2 runs (63 atoms): 217 to 307 s each on 16 vCPUs (AMD EPYC, Intel Xeon).", "rev-vdW-DF2 relaxation of a slab in our DFT code (54 atoms): 18 s on 16 vCPUs (AMD EPYC).", "rev-vdW-DF2 single point on a slab in our DFT code, with a search for lower electronic states, 3 runs (54 to 63 atoms): 11 to 282 s each on 16 vCPUs (AMD EPYC, Intel Xeon).", "r²SCAN+rVV10 single point on a slab in our DFT code, with a search for lower electronic states, 2 runs (54 to 63 atoms): 61 to 105 s each on 16 vCPUs (AMD EPYC, Intel Xeon).", "optB88-vdW single point on a slab in our DFT code, with a search for lower electronic states, 2 runs (54 to 63 atoms): 50 to 53 s each on 16 vCPUs (Intel Xeon).", "RPBE single point on a slab in our DFT code, with a search for lower electronic states, 2 runs (54 to 63 atoms): 16 to 18 s each on 16 vCPUs (AMD EPYC).", "searches for saddles and their ends with a learned potential, and not DFT (63 atoms): 46 s on one shared H100.", "rev-vdW-DF2 force constants of an adsorbate by finite differences in our DFT code, 2 runs (63 atoms): 206 to 443 s each on 16 vCPUs (AMD EPYC, Intel Xeon)."]}